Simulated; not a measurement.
{"formula": "LaRh6GeAs3", "space_group": "P-6m2", "property": "Bader charges", "method": {"name": "r²SCAN, with Bader's analysis of the density", "program": "our DFT code", "known_error": "In our tests on over 100 crystals, our DFT code's and VASP's mean charges of an element differed by 0.01 e in the median, and by about 0.3 e at most, in perchlorates, where our DFT code's match a calculation with all the electrons."}, "notes": ["Sites are numbered by element in the order of the structure's list, and are given only where an element's atoms differ by 0.05 e or more.", "A Bader charge is not an oxidation state: in a salt it's usually smaller, and in an alloy it also counts how the atoms share the space.", "Our own script averages the atoms' charges, and gives any maximum of the density on a bond between two like atoms of a non-metal or metalloid to those atoms.", "Electrons between the atoms, as in an electride, count as an atom's unless the density has a maximum there."], "structure": {"cell": {"a": 7.211, "c": 3.873}, "sites": [["La", "1a", 0, 0, 0], ["Rh", "3j", 0.5347, 0.4653, 0], ["Rh", "3k", 0.2005, 0.7995, 0.5], ["Ge", "1c", "1/3", "2/3", 0], ["As", "3k", 0.8069, 0.1931, 0.5]], "relaxed_in": "r²SCAN", "starting_structure": "a calculated one from the Open Quantum Materials Database"}, "values": {"mean_charges_e": {"La": 1.58, "Rh": -0.27, "Ge": 0.43, "As": -0.14}, "charges_of_unlike_sites_e": {"Rh1": -0.17, "Rh2": -0.37}, "mean_basin_volumes_Å3": {"La": 19.3, "Rh": 16.1, "Ge": 11.9, "As": 15.6}}, "ground_state": {"method": "r²SCAN", "program": "our DFT code", "energy_above_hull_meV_per_atom": 0, "magnetic_order": "none"}, "run_times": {"this_property": ["Our DFT code, r²SCAN single point with Bader charges (11 atoms, 637 k-points): 55 s on 4 vCPUs (AMD EPYC)."]}}